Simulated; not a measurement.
{"formula": "CuFe5O8", "space_group": "F-43m", "property": "Bader charges", "method": {"name": "r²SCAN+U (U = 2.5 eV on Fe), with Bader's analysis of the density", "program": "our DFT code", "known_error": "In our tests on over 100 crystals, our DFT code's and VASP's mean charges of an element differed by 0.01 e in the median, and by about 0.3 e at most, in perchlorates, where our DFT code's match a calculation with all the electrons."}, "notes": ["A Bader charge is not an oxidation state: in a salt it's usually smaller, and in an alloy it also counts how the atoms share the space.", "Our own script averages the atoms' charges, and gives any maximum of the density on a bond between two like atoms of a non-metal or metalloid to those atoms.", "The remaining notes are on the crystal's structure and ground state.", "r²SCAN binds monovalent Cu in oxides too weakly against divalent Cu and the metal, by about 0.1 eV for each Cu atom in our test against measurement. So it makes Cu₂O unstable against CuO and Cu, though the real one is stable.", "r²SCAN+U can choose the wrong magnetic order, or give one to a crystal that really has none."], "caution": "The crystal's structure or ground state is in some doubt; see the notes after the results.", "values": {"mean_charges_e": {"Cu": 0.94, "Fe": 1.86, "O": -1.28}, "mean_basin_volumes_Å3": {"Cu": 11.9, "Fe": 8.0, "O": 12.2}}, "structure": {"cell": {"a": 8.433}, "sites": [["Cu", "4a", 0, 0, 0], ["Fe", "4c", 0.25, 0.25, 0.25], ["Fe", "16e", 0.6276, 0.6276, 0.6276], ["O", "16e", 0.3813, 0.3813, 0.3813], ["O", "16e", 0.8644, 0.8644, 0.8644]], "relaxed_in": "r²SCAN+U (U = 2.5 eV on Fe)", "starting_structure": "a calculated one from the Alexandria database"}, "ground_state": {"method": "r²SCAN+U", "program": "our DFT code", "energy_above_hull_meV_per_atom": 56, "magnetic_order": "ferrimagnetic"}, "notes_on_the_results": {"notes": ["The remaining notes are on the crystal's structure and ground state.", "Learned potentials relaxed some other structures of this formula and put them higher, and DFT didn't calculate them, so one may still be lower.", "The crystal has moments on Cu, which has no U, and in our tests on such compounds so narrow a gap in r²SCAN+U was typically a seventh of HSE06's."]}, "run_times": {"this_property": ["Our DFT code, r²SCAN+U single point with Bader charges (14 atoms, 7×7×7 k-mesh, spin-polarised): 65 s on 4 vCPUs (AMD EPYC)."]}}